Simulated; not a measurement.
{"formula": "C6H12CaMnO12", "space_group": "C2/c", "property": "Bader charges", "method": {"name": "r²SCAN+U+rVV10 (U = 1.7 eV on Mn), with Bader's analysis of the density", "program": "our DFT code", "known_error": "In our tests on over 100 crystals, our DFT code's and VASP's mean charges of an element differed by 0.01 e in the median, and by about 0.3 e at most, in perchlorates, where our DFT code's match a calculation with all the electrons."}, "notes": ["Sites are numbered by element in the order of the structure's list, and are given only where an element's atoms differ by 0.05 e or more.", "A Bader charge is not an oxidation state: in a salt it's usually smaller, and in an alloy it also counts how the atoms share the space.", "Our own script averages the atoms' charges, and gives any maximum of the density on a bond between two like atoms of a non-metal or metalloid to those atoms.", "The remaining notes are on the crystal's structure and ground state.", "In our tests on oxides of divalent Mn or Ni, the gap in r²SCAN with a U was mostly too narrow, by up to 1.8 eV.", "r²SCAN+U+rVV10 can choose the wrong magnetic order, or give one to a crystal that really has none."], "caution": "The crystal's structure or ground state is in some doubt; see the notes after the results.", "structure": {"cell": {"a": 13.504, "b": 7.529, "c": 13.165, "beta": 119.27}, "sites": [["Ca", "4e", 0, 0.117, 0.25], ["Mn", "4c", 0.25, 0.25, 0], ["H", "8f", 0.0344, 0.1983, 0.9738], ["H", "8f", 0.0952, 0.3055, 0.0904], ["H", "8f", 0.119, 0.3872, 0.6246], ["H", "8f", 0.1482, 0.3231, 0.445], ["H", "8f", 0.1647, 0.1406, 0.5087], ["H", "8f", 0.2542, 0.3399, 0.7442], ["C", "8f", 0.1248, 0.175, 0.7348], ["C", "8f", 0.1559, 0.4912, 0.2869], ["C", "8f", 0.1639, 0.3553, 0.717], ["O", "8f", 0.0702, 0.0771, 0.6478], ["O", "8f", 0.1088, 0.2155, 0.4478], ["O", "8f", 0.0992, 0.2763, 0.0201], ["O", "8f", 0.1089, 0.3516, 0.2323], ["O", "8f", 0.1484, 0.1224, 0.8361], ["O", "8f", 0.1993, 0.4943, 0.8965]], "relaxed_in": "r²SCAN+U+rVV10 (U = 1.7 eV on Mn)", "starting_structure": "a measured one from the Crystallography Open Database"}, "values": {"mean_charges_e": {"Ca": 1.66, "Mn": 1.62, "H": 0.45, "C": 1.12, "O": -1.29}, "charges_of_unlike_sites_e": {"H1": 0.64, "H2": 0.64, "H3": 0.09, "H4": 0.63, "H5": 0.61, "H6": 0.11, "C1": 1.7, "C2": 1.72, "C3": -0.06, "O1": -1.27, "O2": -1.25, "O3": -1.28, "O4": -1.3, "O5": -1.31, "O6": -1.3}, "mean_basin_volumes_Å3": {"Ca": 11.5, "Mn": 10.1, "H": 3.0, "C": 6.3, "O": 16.3}}, "ground_state": {"method": "r²SCAN+U+rVV10", "program": "our DFT code", "energy_above_hull_meV_per_atom": 71, "magnetic_order": "ferromagnetic", "kind_of_order_is_decided_in_this_method": false}, "notes_on_the_results": {"notes": ["The remaining notes are on the crystal's structure and ground state.", "The magnetic order is undecided, since the lowest states are too close to rank with confidence.", "The gap depends on the order: in r²SCAN+U+rVV10 and on the same k-points, another state, with opposed spins and no net moment, has a gap that is 0.05 eV wider."]}, "run_times": {"this_property": ["Our DFT code, r²SCAN+U+rVV10 single point with Bader charges (64 atoms, 75 k-points, spin-polarised): 1.9 min on 16 vCPUs (AMD EPYC)."]}}